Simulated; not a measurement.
{"material": "amorphous SiO₂/largely crystalline HfO₂ with an oxide layer of 75% Y and 25% Rb", "family": "dipole layers between amorphous silica and largely crystalline hafnia", "design": {"dopant": "Y", "codopant": "Rb", "share": 25}, "added_cations_1e14_per_cm2": {"Rb": 1.81, "Y": 5.44}, "method": "Learned potentials made this structure. NEP89 quenched the two films, and PET-MAD relaxed them, and then, with every mass set to 25 u, melted the middle of the stack at 5000 K, held it at 3200 K for 4.5 ps, cooled it to 1400 K in 9 ps and then to 100 K, and relaxed it. r²SCAN at 500 eV (PAW, Γ point, dipole correction) then relaxed it for up to 12 steps, towards 0.12 eV/Å. Atoms tagged 0 stayed where the potentials put them, and those tagged 2 moved as one body. The undoped stacks' and crystalline oxides' values were calculated beforehand in the DFT code, with the same PAW files. A threshold shift is the vacuum step of a blank, which is the same stack with a layer of HfO₂, less this stack's.", "check_against_measurements": "This method missed its check: for six elements, differences between mean shifts were 0.32 V off, where 0.25 was allowed and predicting no change gives 0.44. That supports a large change's direction, and not its size. The other quantities are unchecked. No measured shift was compared for Rb. Measured with Y alone, in other stacks: −0.14 V for 0.1 nm of its oxide, and −0.22 V for 0.7 nm (Zheng et al., IEEE Transactions on Electron Devices, 2022).", "limits": "There is no silicon channel, gate metal or fixed charge, and the layer was put at the interface by hand. The potentials have no explicit long-range electrostatics. PET-MAD's energies favour large dipoles more than r²SCAN's do, so it probably exaggerates differences between layers. The slab's free faces can set its gap. The melt's height is fixed by an assumed volume for each oxide, which the added thickness mostly repeats.", "note": "This is one small glass. Its step scatters from glass to glass by 0.6 to 1.2 V, depending on the layer, so only the mean of many is a prediction. A state's shares are as the DFT code divides it among the atoms, and another division would give other shares.", "zero_of_the_shifts": "The blank only adds HfO₂ to HfO₂, which should shift nothing, yet its vacuum step lies 0.26 ± 0.05 V from that of the stack with no layer, for an unknown cause. So the zero of these shifts is unsure by about that much, and those from the blank were mostly more negative than the measured ones.", "threshold_shift_of_all_cells_V": {"mean": -1.014, "standard_error": 0.09, "cells": 125, "mean_from_the_stack_with_no_layer": -0.749}, "r2SCAN": {"vacuum_step_hafnia_less_silica_eV": 1.233, "slab_gap_eV": 3.971, "highest_filled_state_shares": {"Si": 0.0, "O": 0.95, "Hf": 0.05, "Y": 0.0, "Rb": 0.0}, "lowest_empty_state_shares": {"Si": 0.2, "O": 0.65, "Hf": 0.08, "Y": 0.05, "Rb": 0.03}, "threshold_shift_V": -1.629, "largest_force_left_eV_per_angstrom": 0.106, "dopants": {"Rb": {"effective_coordination_number": 6.98, "oxygen_bond_angstrom": 2.996, "share_of_its_oxygens_on_Si": 1.0, "share_of_its_oxygens_on_Hf": 0.07}, "Y": {"effective_coordination_number": 5.63, "oxygen_bond_angstrom": 2.301, "share_of_its_oxygens_on_Si": 0.47, "share_of_its_oxygens_on_Hf": 0.7}}, "Si_O_Si_bridges": 41, "oxygens_on_one_Si": 14, "O_O_bonds": 0}, "structure_from_the_learned_potentials": {"cell_angstrom": [10.5, 10.5, 30.0], "elements": "Si O O Si Si Si Si O O Si Si O Si O O O O O O Si O O Si O O O O Si O Si O Si O O O O O O Si O O O Si O Si O Si Si O Si O Si Si O O Si O O O O O O O Si O Si O O O O O O O O O O Hf O O O O O O Hf Hf O Hf Hf Hf Hf O Hf O O Hf Hf Hf O O O O O O Hf Hf O O O O O O O Hf O O Hf O O O O O Hf O Hf O O O O O O O Hf O Hf O Hf Hf O O O Hf O Hf Hf O O Y Y Y Rb Rb Y O Y O O Y O O O O O", "tags": "111001111100101010001101100110101000101010111000011100101001101101110101111211211211111112111211211121221121112122111221211122121221121121112211111111111111111111", "positions_angstrom": [[10.008, 9.376, 13.826], [3.241, 1.809, 9.725], [5.948, 5.422, 11.072], [3.596, 3.694, 6.514], [5.059, 10.08, 8.334], [8.01, 3.892, 12.265], [5.222, 4.349, 12.04], [2.002, 0.039, 11.188], [4.909, 2.472, 17.166], [2.633, 7.116, 11.104], [6.963, 6.134, 8.102], [6.933, 4.547, 8.392], [0.671, 9.659, 10.892], [4.485, 0.013, 5.124], [6.448, 3.332, 12.58], [4.47, 0.942, 7.638], [3.935, 0.743, 15.256], [0.477, 1.61, 7.781], [4.698, 9.013, 7.186], [1.615, 8.083, 6.973], [4.069, 3.789, 11.032], [10.272, 5.864, 9.225], [4.222, 6.594, 6.467], [1.364, 2.356, 12.54], [8.065, 3.73, 10.614], [10.227, 4.294, 7.123], [6.672, 10.283, 8.501], [3.503, 0.548, 10.702], [7.307, 5.926, 15.752], [5.058, 1.201, 6.121], [0.231, 4.495, 11.331], [3.952, 9.093, 5.723], [10.252, 10.29, 9.678], [4.401, 7.62, 5.186], [2.312, 8.982, 5.764], [0.42, 6.954, 6.901], [4.695, 5.127, 13.355], [8.428, 6.353, 7.399], [4.233, 3.069, 9.543], [5.656, 6.439, 7.21], [4.153, 7.419, 10.559], [4.059, 3.789, 8.062], [1.61, 8.395, 15.464], [5.822, 9.094, 15.241], [7.228, 3.272, 9.313], [4.502, 2.638, 5.67], [7.608, 0.792, 7.602], [0.862, 3.185, 7.598], [8.03, 2.126, 8.473], [5.722, 7.018, 10.818], [9.23, 8.008, 14.163], [0.917, 4.97, 9.984], [9.959, 5.845, 7.64], [2.048, 3.235, 6.498], [10.123, 9.67, 12.167], [10.395, 0.1, 8.035], [6.702, 7.114, 9.444], [1.39, 3.783, 9.025], [3.802, 5.15, 5.866], [4.349, 9.964, 9.78], [4.19, 0.81, 12.107], [8.996, 0.065, 7.173], [0.72, 4.607, 13.821], [4.458, 9.825, 15.904], [0.916, 9.347, 7.774], [0.319, 3.522, 12.65], [5.8, 2.579, 9.653], [6.247, 7.77, 12.147], [6.688, 1.162, 6.286], [2.224, 5.839, 10.212], [2.917, 7.122, 7.382], [8.174, 5.296, 13.03], [4.187, 5.177, 19.972], [2.509, 0.866, 18.147], [3.664, 7.649, 21.447], [6.764, 0.3, 24.876], [7.989, 1.796, 18.632], [1.377, 8.18, 10.723], [8.694, 6.076, 23.236], [4.29, 7.7, 18.686], [9.758, 9.609, 19.862], [9.958, 4.036, 22.495], [4.787, 10.013, 17.458], [7.878, 8.682, 19.562], [0.918, 4.544, 18.49], [8.933, 3.544, 15.352], [3.561, 9.736, 19.059], [4.888, 3.432, 18.917], [0.217, 2.43, 21.493], [5.291, 5.876, 23.746], [10.42, 5.821, 19.845], [5.657, 2.173, 21.881], [9.805, 5.662, 17.264], [3.604, 9.467, 23.704], [5.182, 6.919, 20.445], [10.359, 5.959, 21.879], [7.63, 7.654, 22.53], [7.323, 10.35, 18.631], [7.013, 6.737, 19.3], [1.308, 1.494, 15.306], [6.676, 4.877, 24.72], [1.404, 6.802, 15.14], [0.396, 7.577, 23.0], [5.524, 9.918, 23.686], [2.831, 2.323, 16.559], [6.482, 8.518, 20.993], [7.438, 2.742, 22.786], [1.875, 6.26, 17.973], [7.823, 3.745, 17.912], [6.249, 6.111, 21.988], [2.016, 2.539, 22.621], [1.278, 0.811, 20.792], [2.768, 0.611, 22.448], [6.089, 7.947, 23.856], [4.051, 2.639, 20.612], [7.797, 5.807, 17.731], [6.475, 2.437, 19.866], [6.409, 0.332, 22.069], [4.65, 4.163, 22.723], [3.04, 3.668, 15.103], [3.537, 6.608, 24.248], [2.978, 4.112, 21.634], [2.999, 3.996, 17.94], [0.657, 0.472, 18.929], [8.572, 9.333, 23.147], [9.916, 0.868, 22.591], [1.154, 9.315, 14.124], [8.928, 2.463, 24.825], [0.669, 2.912, 17.301], [1.864, 5.702, 22.213], [4.484, 1.354, 23.272], [9.937, 1.917, 15.885], [9.301, 0.103, 14.658], [8.206, 0.992, 23.706], [3.836, 10.458, 20.846], [10.21, 9.396, 21.956], [8.33, 4.119, 23.921], [7.593, 1.51, 16.482], [9.104, 7.667, 21.088], [5.63, 5.024, 17.714], [2.487, 7.735, 23.004], [1.482, 9.666, 22.752], [3.832, 6.054, 17.595], [2.718, 5.447, 14.263], [1.379, 3.664, 20.258], [9.261, 2.931, 12.724], [6.685, 3.401, 16.004], [5.937, 6.942, 14.281], [7.862, 9.82, 16.425], [8.967, 7.178, 11.28], [6.873, 0.25, 12.047], [9.585, 5.71, 14.917], [3.174, 8.799, 15.66], [2.438, 0.836, 13.543], [1.674, 9.131, 19.17], [9.658, 0.667, 17.498], [0.208, 7.643, 18.396], [0.629, 8.817, 16.633], [8.479, 8.013, 17.693], [4.113, 6.29, 15.612], [9.638, 1.998, 19.772], [2.648, 6.771, 12.66]]}, "structure_after_r2SCAN": {"cell_angstrom": [10.5, 10.5, 30.0], "elements": "Si O O Si Si Si Si O O Si Si O Si O O O O O O Si O O Si O O O O Si O Si O Si O O O O O O Si O O O Si O Si O Si Si O Si O Si Si O O Si O O O O O O O Si O Si O O O O O O O O O O Hf O O O O O O Hf Hf O Hf Hf Hf Hf O Hf O O Hf Hf Hf O O O O O O Hf Hf O O O O O O O Hf O O Hf O O O O O Hf O Hf O O O O O O O Hf O Hf O Hf Hf O O O Hf O Hf Hf O O Y Y Y Rb Rb Y O Y O O Y O O O O O", "tags": "111001111100101010001101100110101000101010111000011100101001101101110101111211211211111112111211211121221121112122111221211122121221121121112211111111111111111111", "positions_angstrom": [[9.977, 9.441, 13.73], [3.257, 1.836, 9.707], [5.979, 5.455, 11.021], [3.596, 3.694, 6.514], [5.059, 10.08, 8.334], [8.08, 3.909, 12.226], [5.274, 4.395, 12.016], [1.986, 0.094, 11.124], [4.827, 2.542, 17.029], [2.664, 7.146, 10.989], [6.963, 6.134, 8.102], [6.933, 4.547, 8.392], [0.681, 9.687, 10.844], [4.485, 0.013, 5.124], [6.504, 3.384, 12.561], [4.47, 0.942, 7.638], [3.895, 0.841, 15.131], [0.477, 1.61, 7.781], [4.698, 9.013, 7.186], [1.615, 8.083, 6.973], [4.105, 3.831, 11.018], [10.268, 5.874, 9.214], [4.222, 6.594, 6.467], [1.459, 2.465, 12.378], [8.107, 3.716, 10.581], [10.227, 4.294, 7.123], [6.672, 10.283, 8.501], [3.505, 0.566, 10.673], [7.247, 6.035, 15.597], [5.058, 1.201, 6.121], [0.272, 4.611, 11.327], [3.952, 9.093, 5.723], [10.235, 10.304, 9.65], [4.401, 7.62, 5.186], [2.312, 8.982, 5.764], [0.42, 6.954, 6.901], [4.743, 5.178, 13.316], [8.428, 6.353, 7.399], [4.254, 3.087, 9.548], [5.656, 6.439, 7.21], [4.184, 7.434, 10.445], [4.059, 3.789, 8.062], [1.585, 8.463, 15.332], [5.783, 9.227, 15.091], [7.237, 3.272, 9.309], [4.502, 2.638, 5.67], [7.608, 0.792, 7.602], [0.862, 3.185, 7.598], [8.03, 2.126, 8.473], [5.738, 7.045, 10.766], [9.193, 8.08, 14.052], [0.94, 5.004, 9.951], [9.959, 5.845, 7.64], [2.048, 3.235, 6.498], [10.103, 9.71, 12.076], [10.395, 0.1, 8.035], [6.728, 7.143, 9.407], [1.39, 3.783, 9.025], [3.802, 5.15, 5.866], [4.314, 9.964, 9.752], [4.199, 0.807, 12.071], [8.996, 0.065, 7.173], [0.72, 4.629, 13.803], [4.421, 9.934, 15.774], [0.916, 9.347, 7.774], [0.376, 3.58, 12.597], [5.812, 2.582, 9.65], [6.231, 7.819, 12.085], [6.688, 1.162, 6.286], [2.248, 5.888, 10.075], [2.917, 7.122, 7.382], [8.257, 5.341, 12.901], [4.105, 5.294, 19.732], [2.404, 0.936, 17.957], [3.558, 7.733, 21.265], [6.649, 0.398, 24.688], [7.893, 1.902, 18.455], [1.414, 8.226, 10.65], [8.579, 6.174, 23.048], [4.206, 7.804, 18.516], [9.664, 9.712, 19.686], [9.843, 4.134, 22.306], [4.744, 10.105, 17.323], [7.787, 8.768, 19.384], [0.827, 4.64, 18.32], [8.812, 3.656, 15.191], [3.463, 9.827, 18.888], [4.81, 3.516, 18.759], [0.1, 2.529, 21.319], [5.177, 5.974, 23.557], [10.315, 5.913, 19.664], [5.545, 2.274, 21.702], [9.732, 5.738, 17.103], [3.49, 9.565, 23.516], [5.092, 7.025, 20.288], [10.242, 6.056, 21.708], [7.516, 7.752, 22.341], [7.264, 10.443, 18.452], [6.898, 6.833, 19.11], [1.227, 1.602, 15.142], [6.561, 4.975, 24.531], [1.391, 6.881, 14.984], [0.281, 7.675, 22.812], [5.409, 10.016, 23.497], [2.754, 2.418, 16.43], [6.38, 8.617, 20.801], [7.323, 2.84, 22.598], [1.796, 6.349, 17.81], [7.762, 3.834, 17.752], [6.146, 6.197, 21.796], [1.901, 2.637, 22.432], [1.183, 0.923, 20.61], [2.653, 0.709, 22.26], [5.975, 8.045, 23.668], [3.936, 2.74, 20.427], [7.704, 5.886, 17.575], [6.391, 2.538, 19.698], [6.294, 0.43, 21.88], [4.535, 4.261, 22.534], [3.056, 3.709, 14.94], [3.423, 6.706, 24.059], [2.856, 4.2, 21.461], [2.903, 4.072, 17.777], [0.555, 0.558, 18.768], [8.458, 9.431, 22.959], [9.802, 0.966, 22.403], [1.125, 9.386, 14.0], [8.814, 2.561, 24.637], [0.576, 3.032, 17.1], [1.75, 5.8, 22.025], [4.37, 1.452, 23.084], [9.856, 2.045, 15.721], [9.25, 0.181, 14.507], [8.091, 1.09, 23.518], [3.744, 10.548, 20.66], [10.1, 9.493, 21.782], [8.215, 4.217, 23.732], [7.508, 1.61, 16.301], [8.991, 7.76, 20.899], [5.57, 5.085, 17.509], [2.373, 7.833, 22.815], [1.368, 9.764, 22.564], [3.756, 6.133, 17.507], [2.718, 5.498, 14.17], [1.279, 3.753, 20.074], [9.338, 2.939, 12.666], [6.581, 3.51, 15.833], [5.854, 7.067, 14.234], [7.835, 9.924, 16.294], [8.964, 7.248, 11.219], [6.84, 0.261, 12.3], [9.54, 5.798, 14.807], [3.144, 8.898, 15.522], [2.408, 0.913, 13.464], [1.581, 9.223, 19.016], [9.582, 0.775, 17.31], [0.131, 7.731, 18.257], [0.574, 8.882, 16.475], [8.417, 8.095, 17.535], [4.052, 6.388, 15.506], [9.541, 2.102, 19.584], [2.688, 6.772, 12.535]]}, "run_times": ["melt and quench of 2 cells with the learned potential PET-MAD, 64 runs (162 atoms): 2,376 to 4,956 s each on 4 vCPUs (AMD EPYC, Intel Xeon).", "r²SCAN relaxation, 126 runs (162 atoms): 130 to 880 s each on 16 vCPUs (AMD EPYC, Intel Xeon).", "HSE06 single point, 4 runs (162 atoms): 788 to 1,684 s each on 16 vCPUs (Intel Xeon)."]}